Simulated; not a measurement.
{"property": "adsorption energy", "adsorbate": "SiHCl3", "adsorbate_name": "trichlorosilane", "adsorbate_formula": "HCl3Si", "surface": "bare Ru(0001)", "series": ["Adsorption of the chlorosilanes on bare Ru(0001), changing the number of Cl", "Adsorption of SiHCl3 on the close-packed faces of bare metals, changing the metal", "Adsorption of SiHCl3 on the metals, nitrides and oxides that meet in selective deposition, changing the surface", "Adsorption of SiHCl3 on Ru(0001), changing how the surface is ended"], "definition": "The energy of the slab with one adsorbate, less those of the relaxed clean slab and the free adsorbate, so that a negative one means binding. It has no zero-point, thermal or spin–orbit term.", "method": "Plane-wave PAW DFT, with a dipole correction and Gaussian smearing of 0.2 eV, extrapolated to none. r²SCAN+rVV10 relaxed the slabs at a cutoff of 570 eV with a shifted 2×2 mesh, and their energies are single points with a shifted 3×3 mesh. rev-vdW-DF2 and vdW-DF2 each relaxed the lowest structure and its references again, with no search of its own (so a looser form may be lower in it) and with the slab scaled to its own lattice, at 510 eV (570 for vdW-DF2). The free adsorbate is in a box, at Γ with 0.01 eV of smearing. The DFT code's cutoffs are the middle of a smooth edge, and its single points have its search for lower electronic states. The slab's runs have no spin.", "slab": "The slab was cut from the bulk crystal, with 4 atomic layers. The lowest 2 are held at the bulk's places. Its cell has 64 Ru, and one adsorbate on one side, which is 0.99 per nm².", "search": "The learned potential PET-MAD with D3 and another learned potential proposed poses from 208 starts and 48 further moves. DFT took a few steps in 13 trials, and went on to relax 6. The search was for the whole molecule, and didn't look for its reactions, whose products may lie much lower. Starts were put in contact, so a barrier may lie between the gas and a structure here.", "known_errors": "Against 16 measured energies of NH₃ and small organic molecules on Cu, Ag, Au and Pt, r²SCAN+rVV10 failed our check. It missed them by 0.22 eV on average (31% of their mean), always binding too strongly, and changes between like cases by 0.22 eV (42%). The other methods' errors in the energies were 11% in rev-vdW-DF2, 34% in vdW-DF2 and 55% in RPBE (4 cases). None of those adsorbates had Cl or Si. Against the RPA on its own structures, on Cu, Ru, Mo and TiN, r²SCAN+rVV10 bound molecules more strongly by 0.42 eV on average (44%, in 38 cases), and atoms and radicals by 0.45 eV (12%, in 17). rev-vdW-DF2 did so by 21% and 13%. In 70 random cases, two searches that were at least as thorough as this one differed by over 0.05 eV in five (by up to 1.2 eV, or about 50%), and in a sixth only one of them found a minimum with the molecule whole. So a lower structure is missed in a few per cent or more. In 25 cases, 1.3 to 2 times the area moved the energy by 0.02 eV on average (1%), and 0.19 at most. On ten metallic faces two more held layers moved CO's and O's energies by 0.06 eV on average (2%), and by 0.13 at most.", "adsorption_energy_eV": {"r²SCAN+rVV10": -0.78, "rev-vdW-DF2": -0.57, "vdW-DF2": -0.39}, "agreement": "The 3 functionals agree on the sign. They span 0.39 eV, or 50% of r²SCAN+rVV10's value.", "lower_product_from_another_start": {"about": "So in r²SCAN+rVV10 the whole adsorbate is at best metastable. The barrier to this wasn't calculated and may be high, and other products may lie lower.", "binding": "It is split into Cl2Si (bonded to the surface's Ru), H (bonded to the surface's Ru) and Cl (bonded to the surface's Ru). Within the adsorbate 1 Si–H and 1 Si–Cl bonds opened.", "energy_from_the_same_zero_eV": {"r²SCAN+rVV10": -3.8, "rev-vdW-DF2": -3.46, "vdW-DF2": -2.13}}, "log10_of_the_desorption_rate_per_s": {"about": "Only an estimate, which takes the binding energy for the barrier. Its prefactor of 1e16 per second is assumed, and could be off by two or three powers of ten. Each 0.1 eV of error in the energy is about another, and r²SCAN+rVV10 mostly binds too strongly, so the true rate is probably higher, and may lie outside the range. A reaction may come first.", "150 °C": {"r²SCAN+rVV10": 7, "range_over_the_functionals": [7, 11]}, "300 °C": {"r²SCAN+rVV10": 9, "range_over_the_functionals": [9, 13]}}, "in_r²SCAN+rVV10": {"geometry": {"about": "A bond here is a distance within 0.4 Å of the sum of two covalent radii, or 0.3 Å with H.", "binding": "3 of its Cl are each bonded to 1 Ru of the surface.", "bonds_to_the_surface": {"adsorbate Cl (which had bonds to 1 Si) to surface Ru": {"ang": [2.68, 2.68, 2.68], "bond_index_ICOBI": [0.14, 0.14, 0.14]}}, "height_of_its_lowest_Cl_over_the_outermost_Ru_ang": 2.7, "its_most_changed_bonds_free_and_adsorbed_ang": {"Si–Cl": [[2.03, 2.043], [2.03, 2.043], [2.03, 2.042]], "Si–H": [[1.466, 1.468]]}, "largest_move_in_the_slab_but_for_H_ang": {"Ru": 0.05}, "shortest_distance_to_its_periodic_images_ang": 7.46}, "parts_of_the_energy_eV": {"straining_the_slab": 0.09, "straining_the_adsorbate": 0.01, "joining_the_two_in_those_shapes": -0.88}, "rVV10's_term_within_the_whole_eV": -0.57, "bader_charges_e": {"net_on_the_adsorbate's_atoms": -0.02, "at_its_closest_bonds_before_and_after": {"adsorbate Cl (which had bonds to 1 Si)": [-0.77, -0.76], "surface Ru": [-0.06, -0.01]}}, "dipole_of_the_free_adsorbate_debye": 0.76, "work_function_clean_and_covered_eV": [5.15, 3.84], "d_band_centre_of_the_clean_site_from_the_fermi_level_eV": {"Ru": -1.59}, "vibrations": {"about": "Harmonic and unscaled. The slab is fixed but for atoms bonded to the adsorbate (unless 6.5 or more times as heavy as their partner), so some modes are partly the slab's. The zero-point change is with all of it fixed. The adsorbed list has only modes with over 12% of their kinetic energy on the adsorbate. Modes against the surface are rough, and those under 100 cm⁻¹ aren't listed.", "free_per_cm": [2303, 805, 803, 595, 593, 489, 250, 173, 173], "adsorbed_per_cm": [2287, 742, 742, 552, 552, 456, 228, 168, 168, 165], "change_of_zero_point_energy_on_adsorption_eV": 0.01}, "structure": {"about": "In Å, from the slab's nearest atom, with z along the outward normal.", "cell_ang": [[10.788, 0.0, 0.0], [-5.394, 9.343, 0.0], [0.0, 0.0, 27.0]], "adsorbate": ["Si -1.37 -0.80 3.35", "H -1.37 -0.80 4.82", "Cl -3.04 0.16 2.66", "Cl -1.37 -2.72 2.66", "Cl 0.29 0.17 2.66"], "nearest_atoms_of_the_slab": ["Ru 0.00 0.00 0.00", "Ru -1.38 -2.38 0.00", "Ru -2.75 0.00 0.00", "Ru -0.01 -4.71 -0.05", "Ru 1.33 2.34 -0.05", "Ru 2.69 -0.02 -0.05", "Ru -5.45 -0.02 -0.05", "Ru -2.74 -4.71 -0.05", "Ru -4.08 2.34 -0.05", "Ru -1.37 2.35 -0.05", "Ru 1.35 -2.37 -0.05", "Ru -4.10 -2.37 -0.05"]}}, "as_the_other_functionals_relaxed_it": {"rev-vdW-DF2": {"lattice_longer_by_percent": 0.5, "bond_from_its_Cl_to_Ru_ang": 2.68}, "vdW-DF2": {"lattice_longer_by_percent": 3.6, "binding": "No atom of it is within bonding distance of the surface, and it has no ordinary hydrogen bond.", "distance_from_its_Cl_to_Ru_ang": 3.62}}, "orbital_levels_from_the_vacuum_eV": {"about": "An empty level within 1.2 eV of the vacuum is left out.", "r²SCAN+rVV10": {"free_adsorbate": {"highest_filled": -8.33}}}, "runs_below": "They are those on the slab with its adsorbate, and any that ran out of memory. The references' had like inputs, and are left out with their warnings. The first steps were stopped after six on purpose, which the DFT code can call a failure.", "run_times": ["relaxations with a learned potential, and not DFT (69 atoms): 22 s on one shared H100.", "search for poses with the learned potential PET-MAD-S 1.6.0 and D3 (69 atoms): 829 s on 16 vCPUs (Intel Xeon).", "r²SCAN+rVV10 first steps from several poses in the DFT code, 4 runs (69 atoms): 473 to 1,002 s each on 8 vCPUs (AMD EPYC).", "r²SCAN+rVV10 relaxation, 3 runs (69 atoms): 295 to 630 s each on 8 vCPUs (AMD EPYC).", "r²SCAN+rVV10 forces at displaced structures, for vibrations, in the DFT code (69 atoms): 4,682 s on 8 vCPUs (AMD EPYC).", "r²SCAN+rVV10 single point, 2 runs (69 atoms): 426 to 771 s each on 8 vCPUs (AMD EPYC).", "rev-vdW-DF2 relaxation, 2 runs (69 atoms): 155 to 271 s each on 8 vCPUs (AMD EPYC, Intel Xeon).", "rev-vdW-DF2 single point, 2 runs (69 atoms): 96 to 144 s each on 8 vCPUs (AMD EPYC).", "vdW-DF2 relaxation, 2 runs (69 atoms): 210 to 314 s each on 8 vCPUs (AMD EPYC).", "vdW-DF2 single point, 2 runs (69 atoms): 138 to 151 s each on 8 vCPUs (AMD EPYC)."]}